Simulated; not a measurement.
{"formula": "CaMoO4", "space_group": "I4_1/a", "property": "the optical frequencies, with the atoms that move in each", "method": {"name": "lattice dynamics at Γ, starting from the crystal as relaxed in revTPSS", "program": "VASP 6.6.1", "run_in": "revTPSS", "as_run": ["VASP calculated the vibrations at Γ from displacements in revTPSS, for the relaxed crystal."], "in_general": "The harmonic frequencies at the zone centre of the primitive cell are calculated in the ground state's own method and magnetic order, for a metal or an insulator. They leave out the longitudinal shift, anharmonicity and the rest of the zone, so they can't show that a crystal is stable. Against 15 or more crystals' measurements, r²SCAN's and HSE06's highest frequency was typically 2 or 3% off, more if soft. Our DFT code gives the force constants, or VASP the forces on displaced atoms, from which our own scripts take them. The scripts impose the crystal's symmetry and the acoustic sum rule, and find the modes."}, "notes": ["VASP calculated the vibrations at Γ from displacements in revTPSS, for the relaxed crystal."], "values": {"lowest_optical_vibration_at_Γ_in_cm⁻¹": 104, "highest_vibration_at_Γ_without_the_longitudinal_shift_in_cm⁻¹": 869}, "structure": {"origin_choice": 2, "cell": {"a": 5.24, "c": 11.39}, "sites": [["Ca", "4a", 0, 0.25, 0.125], ["Mo", "4b", 0, 0.25, 0.625], ["O", "16f", 0.1514, 0.0073, 0.7103]], "relaxed_in": "revTPSS", "starting_structure": "a measured one from the Crystallography Open Database"}, "notes_on_the_results": {"notes": ["Optical vibrations at Γ in cm⁻¹, each with the element that has the largest share of its kinetic energy: 104 (73% Mo), 142 (×2, 62% Mo), 143 (×2, 96% O), 184 (×2, 87% Ca), 187 (64% Ca), 196 (×2, 76% Ca), 205 (100% O), 210 (92% Ca), 237 (80% O), 255 (100% O), 265 (×2, 89% O), 304 (×2, 86% O), 310 (100% O), 319 (95% O), 382 (96% O), 392 (×2, 94% O), 416 (96% O), 416 (100% O), 756 (83% O), 776 (×2, 78% O), 777 (×2, 80% O), 826 (78% O), 865 (100% O), 869 (100% O). In a polar crystal these are the transverse frequencies.", "Each element's frequency in cm⁻¹, if one of its atoms moved in every primitive cell, all in step, with the other atoms held, as a root mean square over sites and directions: Ca 191, Mo 383 and O 495. The root mean square of all the frequencies at Γ, with the three acoustic ones as zero, is 440 cm⁻¹."]}, "run_times": {"this_calculation": ["VASP, revTPSS forces in one displaced cell for Γ phonons, 14 runs (12 atoms, 75 k-points): 88 s to 4.4 min each on 16 vCPUs, summing to 35 min."]}}